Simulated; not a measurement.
{"series": "Loss of X from Zr(NH2)3X as a radical, in the gas", "what_changes": "the ligand X", "about": "These values are gathered from the members' own records, and the series may have further members that aren't given here. A pair of members is compared in the methods that have both. The methods disagree on it if two put it in opposite orders, each by more than any stated margin, and it's otherwise too close to tell if one is within that margin. Signs are counted likewise. A percentage is null where the mean size is within the margin. Agreement between methods doesn't show that they're right.", "quantities": [{"quantity": "the reaction's enthalpy at 298 K, in kJ/mol", "methods_and_checks": ["Single points, in Gaussian bases, on PBE0-D3(BJ) structures, with shared vibrational and spin–orbit terms. CCSD(T) is in a triple-zeta basis, with MP2's correction to quadruple zeta. A member may never have been made. The check that follows covers only the members that are marked as within it. On 30 measured transition metals' bond enthalpies (nearly all to F, Cl or methyl, and none of them to Zr or Hf), ωB97M-V is off by a mean of 18 kJ/mol (4.8%), and passes the marks that were set beforehand."], "members": [{"member": "ZrCl(NH2)3 (X = Cl)", "ωB97M-V": 512.2, "PBE0-D3(BJ)": 502.6, "r²SCAN-D4": 507.0, "ωB97M(2)": 507.8, "CCSD(T)": 503.1}, {"member": "Zr(NH2)4 (X = NH2, amido)", "ωB97M-V": 416.2, "PBE0-D3(BJ)": 398.9, "r²SCAN-D4": 391.5, "ωB97M(2)": 414.9, "CCSD(T)": 411.1}, {"member": "Zr(NH2)3(NMe2) (X = NMe2, dimethylamido)", "ωB97M-V": 361.7, "PBE0-D3(BJ)": 346.1, "r²SCAN-D4": 336.6, "ωB97M(2)": 366.6, "CCSD(T)": 368.1}], "agreement": {"margin": 4.0, "all methods": {"on_each_member's_sign": {"agree": 3, "disagree": 0}, "on_each_pair's_order": {"agree": 3, "disagree": 0}}, "PBE0-D3(BJ) against ωB97M-V": {"on_each_member's_sign": {"agree": 3, "disagree": 0}, "on_each_pair's_order": {"agree": 3, "disagree": 0}, "mean_difference": -14.2, "mean_absolute_difference_as_percent_of_the_mean_size": 3.3, "mean_absolute_difference_in_changes_between_members_as_percent_of_their_mean_size": 5.1}, "r²SCAN-D4 against ωB97M-V": {"on_each_member's_sign": {"agree": 3, "disagree": 0}, "on_each_pair's_order": {"agree": 3, "disagree": 0}, "mean_difference": -18.3, "mean_absolute_difference_as_percent_of_the_mean_size": 4.3, "mean_absolute_difference_in_changes_between_members_as_percent_of_their_mean_size": 13.2}, "ωB97M(2) against ωB97M-V": {"on_each_member's_sign": {"agree": 3, "disagree": 0}, "on_each_pair's_order": {"agree": 3, "disagree": 0}, "mean_difference": -0.267, "mean_absolute_difference_as_percent_of_the_mean_size": 0.8, "mean_absolute_difference_in_changes_between_members_as_percent_of_their_mean_size": 6.2}, "CCSD(T) against ωB97M-V": {"on_each_member's_sign": {"agree": 3, "disagree": 0}, "on_each_pair's_order": {"agree": 3, "disagree": 0}, "mean_difference": -2.6, "mean_absolute_difference_as_percent_of_the_mean_size": 1.6, "mean_absolute_difference_in_changes_between_members_as_percent_of_their_mean_size": 10.3}}}, {"quantity": "the length of the bond that breaks, in Å", "methods_and_checks": ["Relaxed in PBE0-D3(BJ), in the DFT code. On 33 measured gas-phase bond lengths, PBE0-D3(BJ) is off by a mean of 0.009 Å (0.5%), and passes the marks that were set beforehand."], "members": [{"member": "ZrCl(NH2)3 (X = Cl)", "PBE0-D3(BJ)": 2.391}, {"member": "Zr(NH2)4 (X = NH2, amido)", "PBE0-D3(BJ)": 2.047}, {"member": "Zr(NH2)3(NMe2) (X = NMe2, dimethylamido)", "PBE0-D3(BJ)": 2.029}]}]}